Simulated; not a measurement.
{"formula": "Ba3CoC4", "space_group": "C2/m", "property": "relaxed structure and formation energy", "method": {"name": "r²SCAN", "program": "dft", "known_error": "On magnetic metals in our tests, it missed measured formation enthalpies by 0.08 eV per atom and volumes by 2% on average. Its competing phases and elements may have used any of our builds. Put on one zero, their energies agreed within 0.13 meV per atom in nine of ten, but about one magnetic run in fifty ended in another state."}, "notes": ["A learned potential took the relaxation's first steps, and DFT finished it. No distortion of lower symmetry was looked for, except any that an order of spins or orbitals brings, so the crystal may be unstable against one.", "The hull is built from a list of measured and predicted phases of these elements, in the same method. Most of those were relaxed by a learned potential and then loosely by DFT, which in a few left the potential's cell as it was.", "In our tests the cohesive energies of 22 transition metals missed by 0.4 eV per atom on average, and a compound carries its elements' errors in proportion.", "The states at the Fermi level are averaged over about 0.1 eV.", "A label such as Ba1 counts that element's sites, in the structure's order.", "Our list of phases has no other structure of this formula, so none was compared.", "r²SCAN puts the magnetic metals Cr, Fe and Co too low in energy beside many of their compounds, so one that has been made can seem unstable, most of all where that element is among its competing phases. In our tests, the formation energies of CoSb, Co₂P, Zr₂Co, HfCo₂, FeGe, FeSi and Cr₃Si lay about 0.1 to 0.2 eV per atom above measured ones, but those of Pt's alloys with Cr or Fe (CrPt₃, FePt, FePt₃ and Fe₃Pt) lay about as far below.", "r²SCAN can give a metal moments that are too large, or that the real one lacks, and can choose the wrong order."], "structure": {"cell": {"a": 16.881, "b": 4.058, "c": 5.015, "beta": 99.79}, "sites": [["Ba", "2a", 0, 0, 0], ["Ba", "4i", 0.1709, 0, 0.7129], ["Co", "2d", 0, 0.5, 0.5], ["C", "4i", 0.347, 0, 0.7716], ["C", "4i", 0.4092, 0, 0.6517]], "relaxed_in": "r²SCAN", "before_relaxation": {"source": "a calculated one from the Alexandria database", "space_group": "C2/m", "cell": {"a": 17.143, "b": 4.138, "c": 4.934, "beta": 99.62}, "sites": [["Ba", "2a", 0, 0, 0], ["Ba", "4i", 0.1716, 0, 0.7073], ["Co", "2d", 0, 0.5, 0.5], ["C", "4i", 0.346, 0, 0.7675], ["C", "4i", 0.409, 0, 0.6507]]}}, "values": {"formation_energy_eV_per_atom": -0.071, "energy_above_hull_meV_per_atom": 42, "cohesive_energy_eV_per_atom": 5.23, "band_gap_eV": 0.0, "states_at_fermi_level_per_eV_per_atom": 0.34, "unenhanced_sommerfeld_coefficient_mJ_per_K2_per_mol_of_atoms": 0.81, "density_g_per_cm3": 5.09, "volume_Å3_per_atom": 21.16, "magnetic_order": "antiferromagnetic", "kind_of_order_is_decided_in_this_method": true, "net_moment_μB_per_formula_unit": 0.0, "dimensions_of_bonding": 3, "is_polar": false, "nearest_neighbours_Å": {"C–C": 1.3, "Co–C": 1.82, "Ba–C": 2.91}, "neighbours": {"Ba1": "8 C (4 at 2.93 and 4 at 3.33 Å) and 4 Co at 3.23 Å", "Ba2": "7 C at 2.91 to 3.34 Å", "Co": "2 C at 1.82 Å (180° apart)", "C1": "1 C at 1.30 Å and 7 Ba at 2.94 to 3.34 Å", "C2": "1 C at 1.30 Å, 1 Co at 1.82 Å (C–C–Co 177°) and 4 Ba (2 at 2.91 and 2 at 2.93 Å)"}, "shortest_distances_of_other_pairs_Å": {"Ba–Ba": 3.44}, "lowest_mixture_of_other_formulas": [{"formula": "Ba2C3", "space_group": "C2/m", "share_of_atoms": 0.833, "formation_energy_eV_per_atom": -0.136, "structure_is_from": "our own calculations"}, {"formula": "Co", "share_of_atoms": 0.125}, {"formula": "Ba", "share_of_atoms": 0.042}], "energy_above_that_mixture_meV_per_atom": 42}, "notes_on_the_results": {"notes": ["Through its 8 C, Ba1 shares faces with 4 Ba, edges with 6 Ba, and corners with 8 Ba. Through its 7 C, Ba2 shares faces with 3 Ba, edges with 9 Ba, and corners with 8 Ba. That count leaves out Co.", "The formation energy is relative to bcc Ba, ferromagnetic fcc Co (lower in r²SCAN than its usual form) and graphite."]}, "run_times": {"relaxation_and_ground_state": ["The learned potential PET-OMat, first guess at the structure, which DFT may not use (8 atoms): 11 s on 4 vCPUs (AMD EPYC).", "r²SCAN single point, 2 runs (8 atoms): 13 s (280 k-points, light settings) and 23 s (64 k-points, spin-polarised) on 4 vCPUs (Intel Xeon).", "r²SCAN single point, 9 runs (spin-polarised): from 6 s (8 atoms, 280 k-points, light settings) to 33 s (8 atoms, 576 k-points) on 16 vCPUs, summing to 2.1 min.", "r²SCAN relaxation, 3 runs (spin-polarised): from 19 s (8 atoms, 243 k-points, 5 steps) to 26 s (16 atoms, 288 k-points, 5 steps) on 16 vCPUs, summing to 67 s.", "r²SCAN single point with band energies (16 atoms, 288 k-points, bands at 229 k-points, spin-polarised): 28 s on 16 vCPUs (AMD EPYC).", "Together these used 63 vCPU-minutes."]}}